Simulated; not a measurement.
{"formula": "Co5Rh", "space_group": "Cmmm", "property": "plasma frequency and Fermi velocity", "method": {"name": "r²SCAN", "program": "The DFT code and BoltzTraP2 26.3.1", "known_error": "In our tests on 28 metals, its plasma frequencies missed the measured ones by 13% in the median and were mostly too high, most of all in the magnets Fe and FeSn, at 1.7 and 2.6 times the measured."}, "notes": ["BoltzTraP2 interpolated the bands from 3254 irreducible k-points. The sums over the Fermi surface are at 300 K, without spin–orbit coupling. The plasma frequency is Drude's, unscreened. All electrons are taken to have one mean free path λ, which isn't calculated. Correlations that make electrons heavier are left out.", "These are the figures of the magnetic order that is given, and can change much with that order.", "The remaining notes are on the crystal's structure and ground state.", "r²SCAN puts the magnetic metals Cr, Fe and Co too low in energy beside many of their compounds, so one that has been made can seem unstable, most of all where that element is among its competing phases.", "r²SCAN can give a metal moments that are too large, or that the real one lacks, and can choose the wrong order."], "caution": "The crystal's structure or ground state is in some doubt; see the notes after the results.", "structure": {"cell": {"a": 3.591, "b": 10.781, "c": 3.567}, "sites": [["Co", "2a", 0, 0, 0], ["Co", "4i", 0, 0.3291, 0], ["Co", "4j", 0, 0.1701, 0.5], ["Rh", "2c", 0.5, 0, 0.5]], "relaxed_in": "r²SCAN", "starting_structure": "a calculated one from the Alexandria database"}, "values": {"plasma_frequency_eV": 6.65, "rms_fermi_velocity_1e5_m_per_s": 5.07, "resistivity_times_mean_free_path_1e-16_ohm_m2": 6.72, "lowest_plasma_frequency_eV": 6.63, "highest_plasma_frequency_eV": 6.69, "resistivity_times_mean_free_path_along_best_axis_1e-16_ohm_m2": 6.43, "resistivity_times_mean_free_path_along_worst_axis_1e-16_ohm_m2": 7.05, "spin_polarisation_of_current_percent": 29}, "ground_state": {"method": "r²SCAN", "program": "dft", "energy_above_hull_meV_per_atom": 17, "magnetic_order": "ferromagnetic"}, "notes_on_the_results": {"notes": ["The plasma frequency is 6.69 eV along a, 6.63 along c and 6.63 along b, with a root mean square of 6.65.", "The resistivity times λ is 6.43 × 10⁻¹⁶ Ω m² along a, 6.69 along c and 7.05 along b, with a harmonic mean of 6.72.", "The mean plasma frequency is 5.34 eV for the majority spin and 3.97 eV for the minority spin, which add in squares. In these sums the two spins have 0.15 and 0.61 states per eV and atom, with root-mean-square velocities of 9.29 and 3.36 × 10⁵ m/s. With one relaxation time, the current's spin polarisation is 29%, in favour of the majority spin.", "The remaining notes are on the crystal's structure and ground state.", "Another structure of this formula, one from Alexandria in space group Cm, lies 7 meV per atom below the crystal.", "The ground state leaves out spin–orbit coupling, which is strong on Rh, and can change or remove the moments, and with them the order and any gap."]}, "run_times": {"this_property": ["r²SCAN single point with band energies, 13 runs (6 atoms, 1,344 k-points, spin-polarised): from 14 s (bands at 320 k-points) to 44 s (bands at 543 k-points) on 16 vCPUs, summing to 5.9 min.", "BoltzTraP2, band interpolation and Boltzmann transport, 3 runs (6 atoms): from 29 s (15 bands, 170 irreducible k-points) to 42 s (17 bands, 1,156 irreducible k-points) on 4 vCPUs (Intel Xeon), summing to 1.8 min.", "BoltzTraP2, band interpolation and Boltzmann transport (6 atoms, 17 bands, 3,254 irreducible k-points): 48 s on 32 vCPUs (AMD EPYC).", "Together these used 2.1 vCPU-hours."]}}